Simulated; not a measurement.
{"formula": "CaGaNbO5", "space_group": "C2/c", "property": "phonon spectrum", "method": {"name": "harmonic phonons by finite displacements in r²SCAN", "program": "Our DFT code for the forces and phonopy 4.13 for the interpolation, with our own scripts for the force constants and sums", "known_error": "In our tests of r²SCAN, 11 of 136 crystals with a measured structure had an imaginary mode, and in 7 crystals whose lowest mode was at 20i to 73i cm⁻¹, VASP's lay within 9 cm⁻¹ of it."}, "notes": ["The force constants are from frozen waves at 6 distinct wavevectors, on a superlattice that is at least 11 Å across.", "The LO–TO splitting is from Born charges and ε∞ found by perturbation theory in our DFT code with r²SCAN.", "The zone's boundary is listed only where a wave doubles the cell.", "The dispersion's lines are in the reciprocal axes of the conventional cell, and run from Γ up to the wave that doubles the primitive cell. A point with * is interpolated, which is least sure for the lowest branches, and can make a real mode imaginary. At ζ = 0 the longitudinal modes have their shift for that direction.", "A negative frequency is an imaginary one.", "Wavevectors q are in the reciprocal axes of the conventional cell. After ≡ comes the shortest equivalent one.", "The remaining notes are on the crystal's structure and ground state.", "In a wide-gap oxide of Ti, V, Nb, Ta, Mo or W, the gap in r²SCAN is typically 0 to 15% below the measured edge of absorption, by our tests."], "caution": "Some of these results are doubtful; see the notes after them.", "values": {"has_imaginary_modes": true, "most_imaginary_frequency_cm-1": -78, "most_imaginary_at": "Γ", "highest_frequency_cm-1": 889, "optical_frequencies_at_gamma_cm-1": [-78, 41, 67, 108, 113, 117, 129, 135, 156, 191, 193, 197, 211, 218, 230, 233, 242, 260, 268, 274, 296, 303, 326, 349, 350, 377, 398, 402, 418, 426, 427, 429, 479, 483, 496, 496, 596, 629, 642, 661, 675, 682, 791, 841, 884], "frequencies_at_zone_boundary_cm-1": {"q = (1, 0, 0) ≡ (0, 1, 0)": [-76, -16, 36, 100, 114, 128, 132, 135, 147, 156, 164, 184, 186, 195, 196, 209, 215, 227, 230, 231, 259, 264, 285, 307, 309, 316, 329, 362, 371, 395, 418, 424, 427, 447, 476, 478, 479, 486, 528, 624, 640, 666, 670, 677, 774, 796, 844, 876], "q = (1/2, 1/2, 0)": [-69, 41, 69, 76, 82, 107, 126, 126, 143, 154, 170, 171, 174, 180, 188, 209, 216, 233, 234, 240, 249, 274, 283, 292, 298, 312, 347, 359, 387, 392, 403, 429, 431, 436, 451, 478, 487, 502, 535, 613, 645, 658, 667, 668, 771, 820, 828, 887], "q = (1, 0, 1/2) ≡ (0, 1, 1/2)": [45, 45, 102, 102, 122, 122, 150, 150, 162, 162, 172, 172, 175, 175, 209, 209, 217, 217, 245, 245, 280, 280, 292, 292, 319, 319, 355, 355, 393, 393, 402, 402, 428, 428, 445, 445, 511, 511, 606, 606, 651, 651, 668, 668, 787, 787, 862, 862], "q = (1/2, 1/2, 1/2)": [52, 55, 79, 88, 107, 110, 126, 141, 142, 162, 167, 169, 180, 186, 208, 217, 222, 232, 234, 249, 259, 280, 290, 308, 317, 322, 346, 349, 364, 382, 401, 417, 422, 434, 451, 471, 484, 532, 604, 616, 616, 656, 674, 676, 782, 793, 860, 872], "q = (0, 0, 1/2)": [56, 56, 65, 65, 99, 99, 128, 128, 147, 147, 159, 159, 186, 186, 202, 202, 225, 225, 253, 253, 273, 273, 289, 289, 335, 335, 359, 359, 388, 388, 409, 409, 415, 415, 446, 446, 497, 497, 610, 610, 648, 648, 670, 670, 796, 796, 869, 869]}, "dispersion_cm-1": {"(ζ, 0, 0)": {"ζ = 0": [-76, 0, 0, 0, 41, 68, 108, 114, 117, 129, 135, 158, 191, 197, 208, 211, 218, 233, 242, 257, 260, 274, 283, 303, 326, 333, 349, 350, 398, 400, 402, 418, 426, 427, 466, 479, 483, 496, 505, 629, 642, 651, 661, 675, 791, 823, 841, 884], "ζ = 1/2*": [-71, 44, 65, 88, 91, 104, 136, 142, 144, 146, 169, 171, 177, 181, 192, 200, 208, 221, 235, 241, 253, 270, 288, 290, 293, 338, 346, 369, 369, 390, 410, 410, 440, 441, 452, 472, 484, 517, 521, 620, 648, 650, 663, 673, 777, 810, 832, 888], "ζ = 1": [-76, -16, 36, 100, 114, 128, 132, 135, 147, 156, 164, 184, 186, 195, 196, 209, 215, 227, 230, 231, 259, 264, 285, 307, 309, 316, 329, 362, 371, 395, 418, 424, 427, 447, 476, 478, 479, 486, 528, 624, 640, 666, 670, 677, 774, 796, 844, 876]}, "(0, ζ, 0)": {"ζ = 0": [-78, 0, 0, 0, 41, 67, 108, 113, 118, 129, 135, 156, 191, 193, 201, 211, 218, 230, 242, 251, 261, 268, 296, 303, 306, 326, 349, 377, 378, 402, 414, 426, 427, 429, 458, 483, 496, 496, 505, 596, 642, 661, 675, 682, 788, 791, 841, 884], "ζ = 1/2*": [-76, -33, 31, 76, 86, 123, 124, 129, 140, 151, 152, 160, 180, 183, 190, 198, 214, 221, 226, 263, 267, 271, 292, 295, 312, 322, 342, 372, 388, 389, 401, 415, 422, 445, 473, 481, 487, 494, 521, 607, 643, 662, 671, 681, 780, 792, 847, 881], "ζ = 1": [-76, -16, 36, 100, 114, 128, 132, 135, 147, 156, 164, 184, 186, 195, 196, 209, 215, 227, 230, 231, 259, 264, 285, 307, 309, 316, 329, 362, 371, 395, 418, 424, 427, 447, 476, 478, 479, 486, 528, 624, 640, 666, 670, 677, 774, 796, 844, 876]}, "(0, 0, ζ)": {"ζ = 0": [0, 0, 0, 41, 63, 106, 108, 117, 127, 129, 135, 162, 191, 197, 198, 211, 218, 233, 242, 260, 268, 274, 280, 303, 326, 349, 350, 354, 398, 400, 402, 418, 426, 427, 432, 479, 483, 496, 593, 629, 642, 652, 661, 675, 791, 809, 841, 884], "ζ = 1/4*": [34, 45, 47, 72, 86, 96, 102, 130, 131, 144, 151, 167, 174, 195, 202, 210, 214, 236, 239, 261, 269, 272, 280, 302, 336, 336, 351, 358, 396, 398, 405, 414, 414, 422, 439, 463, 491, 498, 599, 621, 644, 651, 664, 674, 793, 803, 851, 881], "ζ = 1/2": [56, 56, 65, 65, 99, 99, 128, 128, 147, 147, 159, 159, 186, 186, 202, 202, 225, 225, 253, 253, 273, 273, 289, 289, 335, 335, 359, 359, 388, 388, 409, 409, 415, 415, 446, 446, 497, 497, 610, 610, 648, 648, 670, 670, 796, 796, 869, 869]}}, "density_of_states": {"bin_width_cm-1": 50, "percent_of_modes": [2, 6, 10, 12, 10, 9, 7, 7, 9, 5, 3, 1, 4, 6, 0, 3, 2, 3], "percent_imaginary": 0.8}, "mean_frequency_cm-1": null, "zero_point_energy_meV_per_atom": null, "vibrational_entropy_J_per_K_mol_atoms": null, "isochoric_heat_capacity_J_per_K_mol_atoms": null}, "structure": {"cell": {"a": 6.75, "b": 9.074, "c": 7.417, "beta": 114.17}, "sites": [["Ca", "4e", 0, 0.3299, 0.25], ["Ga", "4e", 0, 0.6841, 0.25], ["Nb", "4a", 0, 0, 0], ["O", "4e", 0, 0.0715, 0.25], ["O", "8f", 0.1066, 0.2025, 0.6058], ["O", "8f", 0.1934, 0.4464, 0.9195]], "relaxed_in": "r²SCAN", "starting_structure": "a calculated one from the Alexandria database"}, "ground_state": {"method": "r²SCAN", "program": "our DFT code", "energy_above_hull_meV_per_atom": 29, "magnetic_order": "none"}, "notes_on_the_results": {"notes": ["There are imaginary modes at 3 of the 6 wavevectors that were calculated. The lowest calculated mode is 78i cm⁻¹ at Γ. It has 63% of its kinetic energy on Nb, 22% on O and 14% on Ga, and moves the atoms mostly along c. Nb moves furthest. So the crystal would distort at 0 K, unless zero-point motion prevents it. Heat can make such a structure stable, which harmonic phonons can't show.", "The optical frequencies at Γ are without the shift of the longitudinal modes, which takes none above the highest.", "The sums over the modes don't count as values, since they need every mode to be real. With every imaginary mode, which is 0.8% of all, taken as a real one of the same size, the sums over the zone give a mean frequency of 354 cm⁻¹, a zero-point energy of 65.9 meV per atom, and at 298 K an entropy of 21.0 and a heat capacity of 19.1 J/(K·mol of atoms). The lowest gap in the spectrum runs from 682 to 771 cm⁻¹."]}, "run_times": {"this_property": ["Our DFT code, r²SCAN single point, 31 runs (16 atoms, 4×4×4 k-mesh): 16 to 21 s each on 4 vCPUs (AMD EPYC), summing to 10 min.", "Our DFT code, r²SCAN single point, 91 runs (32 atoms, 32 k-points): 8 to 16 s each on 16 vCPUs (AMD EPYC), summing to 20 min.", "Our DFT code, r²SCAN DFPT permittivity and Born charges with their ground state (16 atoms, 45 k-points, further k-points of its own for the field's response): 26 s on 16 vCPUs (AMD EPYC).", "phonopy, phonon spectrum and thermal properties from given force constants (16 atoms): 4 s on 4 vCPUs (AMD EPYC).", "phonopy, phonon density of states from given force constants (16 atoms): 2 s on 4 vCPUs (AMD EPYC).", "phonopy, phonon dispersion from given force constants (16 atoms): 1 s on 4 vCPUs (AMD EPYC).", "Together these used 6.2 vCPU-hours."]}}